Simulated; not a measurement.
{"step": "Si–H–Si → Si–Si + H on a nearby anion, in a cell of charge +1", "site": "a vacancy of O", "place": "0.1 Å into the amorphous SiO₂ from interface 1, strained Si₀.₇₅Ge₀.₂₅(001) under SiO₂", "stack": "SiO₂ on strained Si₀.₇₅Ge₀.₂₅(001)", "series": ["the reactions of one O vacancy (at O203, a vacancy of O) in a stack of SiO₂ on strained Si₀.₇₅Ge₀.₂₅(001), by the reagent", "the step Si–H–Si → Si–Si + H on a nearby anion, in a cell of charge +1, at the O vacancy of amorphous SiO₂ in a stack of SiO₂ on strained Si₀.₇₅Ge₀.₂₅(001), by its depth at interface 1, strained Si₀.₇₅Ge₀.₂₅(001) under SiO₂", "Si–H–Si → Si–Si + H on a nearby anion, in a cell of charge +1, at the vacancy that O203 leaves in a stack of SiO₂ on Si(001) (model 3), and in stacks of the same bonding, by the channel's share of Ge"], "model": "The clean cell has 208 atoms and is 10.9 × 10.9 Å in the plane. It repeats 18 Å of Si₀.₇₅Ge₀.₂₅ and 12 Å of amorphous SiO₂, with no vacuum. In the plane the Si₀.₇₅Ge₀.₂₅ has r²SCAN's lattice constant of Si (a = 5.444 Å). The alloy is ordered, but its atoms that bond to the film's anions are all Si, and so are those that bear H. Its band edges are those of a 16-atom cell of another order, which in r²SCAN lay within 0.06 eV (about 10% of the gap) of the mean of six random 64-atom ones. The film is one small, fully bonded network of about 2.2 g/cm³, which stands in for the glass. The channel's atoms with one, two and three bonds to O number 2, 5 and 2 at interface 1, and 2, 5 and 0 at interface 2. The cell has the bonds of a model of SiO₂ on Si(001). That is one of 48 networks that were annealed by switching bonds under a model of springs, with six H atoms on chosen sorts of site. The learned potential PET-MAD relaxed the lowest, and r²SCAN chose among eight for a low energy, a clean gap, a small field in the channel and a usual density. The cell was aged until 47 anneals and pushes with PET-MAD proposed nothing that r²SCAN put 0.01 eV lower. r²SCAN then relaxed its atoms and its period. A real interface has many local structures, and this is only one. The disorder of so small a cell leaves a built-in field of about 0.5 V/nm in the film, in HSE06, which shifts its levels with depth. The alloy's order has two planes of pure Si and two of half Ge in turn, which a trend with depth will follow. The three planes beside interface 2 have no Ge.", "method": "Plane-wave PAW DFT in our DFT code, with waves that fade out about a cutoff of 510 eV and end at 561, the one k-point (¼, ¼, ¼) and 0.01 eV of Gaussian smearing. A model of springs sketched routes for this step, with its possible partners and the sides from which they meet. A learned potential followed those, and proposed 4 routes. The meta-GGA r²SCAN took a single point at each one's top, and relaxed the ends of the lowest 3, with all atoms free in a fixed lattice. It ran a climbing-image nudged elastic band of five inner images on 1 of them. The screened hybrid HSE06 then relaxed that route's ends and band again. The values in the double range-separated hybrid HISS are single points on HSE06's structures. A charge's periodic images are removed by this study's own solution of Komsa and Pasquarello's model for layered dielectrics. A band edge is the bulk's in the same functional, lined up by the potential in its layer. Every functional's start, top and end were solved with a search for lower electronic states. This is one step at one site of one model, and another mechanism can be lower. The energies have no vibrations, tunnelling or temperature.", "known_errors": "Against 10 measured activation energies of H₂'s reaction with dangling bonds and of the H's loss, with zero-point terms, HSE06 was 0.35 eV off on average (16% of their size). That missed our marks, but beat predicting no change between like cases. The others' mean misses were: HISS 0.36 eV (17%), r²SCAN 0.39 eV (18%). At the Si and Ge of a channel, its barriers counted from H₂ in the gas were on average 0.33 eV too low (21%), and its energies to free an H atom 0.48 eV too high (18%). Some of the measured barriers count from H₂ dissolved in the oxide, which could move that first error by 0.1 eV (6%) either way. Those are all in Si, SiGe, SiC or SiO₂, and no other material's, passivant's or step's energy was checked. In 162 cases drawn at random, a wider search from another seed found a top over 0.1 eV lower in r²SCAN for 11, by up to 1.05 eV (65% of its barrier). In 124 cases, VASP's r²SCAN barrier on the same structures differed by 0.01 eV on average (0.9%).", "notes": ["In HSE06 the path passes a well of at least 0.59 eV, so it is more than one step, and only one of its tops was climbed.", "In r²SCAN the path passes a well of at least 0.78 eV, so it is more than one step, and only one of its tops was climbed."], "conventions": "The reaction energy is the end's less the start's. Each is this route's own local minimum, with the reactants or the products side by side, and their lowest form can lie well under it. Atoms keep their numbers in the clean stack, but for added ones and the site's own H, which follow those, and z runs across the layers. Each near atom is given in one periodic image, so a bond may cross the cell's edge. An IAO charge is an atom's charge in our DFT code's intrinsic atomic orbitals. This thin cell's gap is wider than the bulk's, so it can hold a carrier on atoms that it would leave in a thick layer.", "bonds_in_HSE06": {"broken": ["Si98–H209", "Si123–H209"], "formed": ["Si98–Si123", "O152–H209"]}, "barrier_eV": {"HSE06": 1.86, "HISS": 2.07, "r²SCAN": 1.87}, "reverse_barrier_eV": {"HSE06": 1.13, "HISS": 1.26, "r²SCAN": 1.04}, "reaction_energy_eV": {"HSE06": 0.72, "HISS": 0.82, "r²SCAN": 0.83}, "agreement_of_the_functionals": {"spread_of_the_barrier": "0.21 eV, or 11% of HSE06's barrier", "all_give_the_reaction_energy_one_sign": true}, "paths": {"HSE06": {"distance_along_it_angstrom": [0.0, 1.33, 2.4, 3.9, 5.38, 6.75, 8.0], "uncorrected_energy_eV": [0.0, 1.29, 1.04, 0.7, 1.85, 1.01, 0.69], "lengths_angstrom": {"Si98–Si123": [3.39, 2.88, 2.48, 2.47, 2.44, 2.44, 2.45], "Si98–H209": [1.84, 1.58, 1.57, 2.63, 2.75, 3.41, 4.23], "Si123–H209": [1.57, 1.82, 2.63, 3.31, 2.42, 2.24, 2.36], "O152–H209": [2.58, 2.3, 2.76, 2.92, 1.38, 0.98, 0.99]}}, "r²SCAN": {"distance_along_it_angstrom": [0.0, 1.49, 2.44, 3.88, 5.44, 6.66, 8.02], "uncorrected_energy_eV": [0.0, 1.46, 1.07, 0.68, 1.86, 1.15, 0.79], "lengths_angstrom": {"Si98–Si123": [3.37, 2.73, 2.48, 2.47, 2.44, 2.44, 2.45], "Si98–H209": [1.81, 1.56, 1.59, 2.64, 2.78, 3.31, 4.23], "Si123–H209": [1.57, 1.98, 2.68, 3.35, 2.43, 2.23, 2.37], "O152–H209": [2.58, 2.34, 2.79, 2.97, 1.37, 0.98, 1.0]}}}, "hydrogen's_vibrations_in_r²SCAN": {"moving_atoms_with_all_others_held": ["H209"], "harmonic_modes_per_cm": {"start": [761, 818, 1734], "top": ["1172i", 767, 928], "end": [487, 1128, 3015]}, "zero_point_energy_to_add_eV": {"barrier": {"H": -0.1, "D": -0.071}, "reverse_barrier": {"H": -0.182, "D": -0.129}, "reaction_energy": {"H": 0.082, "D": 0.058}}}, "rates": {"about": "Estimates as (kT/h) exp(−barrier/kT), with any zero-point term above, and with no entropy or tunnelling. They are for atoms that already lie as at that end, so the supply of a reactant isn't in them. A barrier under 0.15 eV has none, nor has a path with no top between its ends, or an end that is held or that lies over a dip. The isotope ratio is from the harmonic partition functions of the modes above. An error of 0.1 eV is a factor of 18 at 125 °C, and of 6 at 400 °C.", "forward at 125 °C": {"log10_per_second": {"HSE06": -9.4, "HISS": -12.0, "r²SCAN": -9.5}, "spread_in_decades": 2.6, "rate_over_that_with_D_for_every_moving_H": 2.4}, "forward at 400 °C": {"log10_per_second": {"HSE06": 0.0, "HISS": -1.6, "r²SCAN": -0.1}, "spread_in_decades": 1.6, "rate_over_that_with_D_for_every_moving_H": 1.8}, "reverse at 125 °C": {"log10_per_second": {"HSE06": 0.9, "HISS": -0.7, "r²SCAN": 2.1}, "spread_in_decades": 2.8, "rate_over_that_with_D_for_every_moving_H": 4.9}, "reverse at 400 °C": {"log10_per_second": {"HSE06": 6.0, "HISS": 5.1, "r²SCAN": 6.7}, "spread_in_decades": 1.6, "rate_over_that_with_D_for_every_moving_H": 2.6}}, "electrons_in_HSE06": {"gap of Si₀.₇₅Ge₀.₂₅, eV": 0.91, "start": {"iao_charges": {"H209": -0.24, "Si123": 1.7, "Si98": 0.82, "O152": -0.9}, "localised orbitals over the valence edge of Si₀.₇₅Ge₀.₂₅": [{"eV": 0.89, "spin": "both", "filling": 0.0, "largest_shares": {"Si98": 0.19, "H209": 0.1, "Si90": 0.06, "Ge95": 0.05}}]}, "top": {"iao_charges": {"H209": 0.23, "Si123": 1.43, "Si98": 0.5, "O152": -0.83}}, "end": {"iao_charges": {"H209": 0.4, "Si123": 1.38, "Si98": 0.53, "O152": -0.74}}}, "ends_in_HSE06": {"start": [{"atom": "H209", "bonds_angstrom": {"Si123": 1.566, "Si98": 1.837}, "bond_angles_degrees": [169.8]}, {"atom": "Si123", "bonds_angstrom": {"H209": 1.566, "O188": 1.581, "O171": 1.599, "O152": 1.606}, "bond_angles_degrees": [101.6, 105.3, 108.6, 112.6, 113.1, 114.5]}, {"atom": "Si98", "bonds_angstrom": {"O208": 1.625, "H209": 1.837, "Ge95": 2.285, "Si90": 2.306}, "bond_angles_degrees": [92.7, 105.4, 105.7, 107.0, 116.1, 126.2]}, {"atom": "O152", "bonds_angstrom": {"Si123": 1.606, "Si125": 1.656}, "bond_angles_degrees": [150.3]}], "end": [{"atom": "H209", "bonds_angstrom": {"O152": 0.988}}, {"atom": "Si123", "bonds_angstrom": {"O188": 1.596, "O171": 1.622, "O152": 1.839, "Si98": 2.453}, "bond_angles_degrees": [97.5, 101.3, 110.9, 114.1, 115.1, 115.7]}, {"atom": "Si98", "bonds_angstrom": {"O208": 1.672, "Ge95": 2.309, "Si90": 2.331, "Si123": 2.453}, "bond_angles_degrees": [100.1, 101.7, 110.2, 112.7, 113.4, 119.3]}, {"atom": "O152", "bonds_angstrom": {"H209": 0.988, "Si125": 1.812, "Si123": 1.839}, "bond_angles_degrees": [109.5, 109.6, 139.6]}]}, "near_atoms_in_HSE06_angstrom": {"start": {"H209": [-1.57, -1.57, 0.46], "O152": [0.73, -1.01, 1.47], "Ge103": [0.18, 1.7, -0.13], "Ge95": [-0.91, 0.26, -1.83], "Si125": [1.24, 0.54, 1.75], "Si123": [-0.44, -2.11, 1.4], "Si98": [-2.65, -0.85, -0.84], "H109": [2.85, -1.51, 0.68], "O191": [2.82, 0.91, 1.56], "O171": [0.0, -3.51, 0.78], "O201": [0.96, 0.81, 3.32], "Si85": [0.22, -1.41, -3.17], "O188": [-1.22, -2.25, 2.77], "O208": [-3.73, 0.07, -0.06], "Si102": [3.3, -1.9, -0.67], "Si94": [1.62, -2.88, -1.96], "Si84": [-2.51, 1.35, -3.28], "Si101": [0.53, -4.38, -0.52], "Si137": [0.23, 0.62, 4.77], "Si90": [-3.8, -2.64, -1.73], "Si99": [-4.98, 1.06, -0.54], "Si127": [-2.17, -3.14, 3.75], "O108": [-4.45, -2.89, -0.2], "O157": [-3.66, -2.6, 3.63], "O173": [2.49, -4.33, 3.06], "O172": [-2.14, -4.68, 3.26], "Si81": [-5.23, -1.48, -3.26]}, "top, those over 0.1 Å from the start": {"H209": [0.0, 0.0, 0.0], "O152": [0.36, -0.76, 1.1], "Ge103": [0.19, 1.85, -0.18], "Ge95": [-1.0, 0.1, -1.79], "Si125": [1.19, 0.65, 1.7], "Si123": [-0.86, -1.97, 1.12], "Si98": [-2.5, -1.06, -0.43], "H109": [2.74, -1.52, 0.68], "O171": [-0.18, -3.36, 0.63], "O201": [0.92, 0.71, 3.28], "O188": [-1.33, -2.14, 2.65], "O208": [-3.67, 0.01, 0.11], "Si90": [-3.73, -2.6, -1.65], "Si99": [-4.89, 0.97, -0.46], "Si127": [-2.18, -3.08, 3.66], "O172": [-2.12, -4.62, 3.16]}, "end, those over 0.1 Å from the start": {"H209": [1.44, -1.56, 1.07], "O152": [0.66, -1.03, 1.36], "Ge103": [0.11, 1.73, -0.22], "Ge95": [-0.99, 0.18, -1.81], "Si125": [1.18, 0.68, 1.69], "Si123": [-0.88, -2.01, 1.11], "Si98": [-2.46, -1.0, -0.47], "O171": [-0.18, -3.38, 0.63], "O201": [0.87, 0.8, 3.26], "O188": [-1.41, -2.14, 2.61], "O208": [-3.65, 0.02, 0.11], "Si90": [-3.7, -2.58, -1.63], "Si99": [-4.88, 0.98, -0.45], "Si127": [-2.22, -3.09, 3.66], "O157": [-3.75, -2.64, 3.66], "O172": [-2.13, -4.62, 3.15]}}, "run_times": ["r²SCAN relaxation in our DFT code (208 atoms): 37 s on 16 vCPUs (AMD EPYC).", "r²SCAN single point with a search for lower states in our DFT code, 4 runs (208 atoms): 97 to 220 s each on 16 vCPUs (AMD EPYC, AMD EPYC 9755, Intel Xeon).", "sketches of the reaction's routes from a model of springs: 3 s on 2 vCPUs (Intel Xeon).", "searches for saddles and their ends with a learned potential, and not DFT (208 atoms): 30 s on one shared H100.", "r²SCAN single point in our DFT code, 4 runs (208 atoms): 39 to 75 s each on 16 vCPUs (Intel Xeon).", "r²SCAN relaxation of a reaction's end in our DFT code, 6 runs (208 atoms): 64 to 223 s each on 16 vCPUs (AMD EPYC, Intel Xeon).", "r²SCAN elastic band in our DFT code (208 atoms): 1,526 s on 16 vCPUs (Intel Xeon).", "HSE06 relaxation in our DFT code (208 atoms): 221 s on 16 vCPUs (AMD EPYC).", "HSE06 single point with a search for lower states in our DFT code (208 atoms): 34 s on one H100.", "HSE06 relaxation of a reaction's end in our DFT code, 2 runs (208 atoms): 262 to 302 s each on 16 vCPUs (Intel Xeon, Intel Xeon 6975P-C).", "HSE06 elastic band in our DFT code (208 atoms): 2,677 s on 32 vCPUs (Intel Xeon).", "HSE06 single point with a search for lower states in our DFT code, 3 runs (208 atoms): 477 to 1,439 s each on 32 vCPUs (AMD EPYC, Intel Xeon).", "HISS single point with a search for lower states in our DFT code, 3 runs (208 atoms): 490 to 680 s each on 32 vCPUs (AMD EPYC).", "HISS single point with a search for lower states in our DFT code (208 atoms): 58 s on one H200.", "r²SCAN displacements of hydrogen in our DFT code, 3 runs (208 atoms): 106 to 121 s each on 16 vCPUs (AMD EPYC)."]}